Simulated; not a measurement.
{"formula": "SrNiN3", "space_group": "C2/m", "property": "band gap", "method": {"name": "HSE06, without phonons or spin–orbit coupling, but for the values that name the coupling", "program": "dft", "known_error": "In our tests on eight compounds of Cr, Fe, Co or Ni without moments, HSE06's gap was always wider than the measured one, by 0.5 to 2.3 eV, about as much as it lay above plain r²SCAN's."}, "notes": ["HSE06's band edges were sought on its k-mesh, at points where the ground state's bands lie at or near their edges, and where its own levels pointed to a narrower gap. So a place that symmetry doesn't fix is usually taken from those bands, and is only rough.", "Coordinates of k are in the reciprocal axes of the conventional cell."], "values": {"band_gap_eV": 1.59, "gap_type": "indirect", "valence_top_at": "near k = (0, 0.44, 0.5)", "conduction_bottom_at": "Γ", "least_direct_gap_eV": 1.82, "least_direct_gap_at": "near k = (0, 0.44, 0.5)", "band_gap_with_spin_orbit_eV": 1.59}, "structure": {"cell": {"a": 11.387, "b": 4.079, "c": 7.509, "beta": 103.59}, "sites": [["Sr", "4i", 0.1753, 0, 0.3049], ["Ni", "4i", 0.4617, 0, 0.3515], ["N", "4i", 0.3531, 0, 0.9717], ["N", "4i", 0.375, 0, 0.5314], ["N", "4i", 0.3955, 0, 0.1268]], "relaxed_in": "r²SCAN", "starting_structure": "a calculated one from the Alexandria database"}, "ground_state": {"method": "r²SCAN", "program": "dft", "energy_above_hull_meV_per_atom": 58, "band_gap_eV": 0.52, "magnetic_order": "none"}, "notes_on_the_results": {"notes": ["Spin–orbit coupling doesn't change the gap in r²SCAN on this structure, and so is taken not to change HSE06's."]}, "run_times": {"this_property": ["HSE06 single point with band energies (10 atoms, 108 k-points, bands at 5 k-points): 19 s on 16 vCPUs (AMD EPYC).", "r²SCAN+SOC single point with band energies (10 atoms, 108 k-points, with a search for the band edges over many further k-points): 12 s on 16 vCPUs (AMD EPYC).", "Together these used 8.3 vCPU-minutes.", "Of these, the runs added for a study of the band edges with spin–orbit coupling (methods run: r²SCAN+SOC) used 3.2 vCPU-minutes.", "A calculation may also rest on runs that weren't added for it."]}}